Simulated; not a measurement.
{"reaction": "ZrCp2F2 → ZrCp2F + F", "what": "Loss of F from bis(cyclopentadienyl)difluorozirconium as a radical, in the gas", "ligands": {"Cp": "cyclopentadienyl"}, "about": "Each species is calculated as one uncharged molecule in vacuum, in its lowest form found, whatever its form in a real solid, liquid or vapour. Molecules are chosen to fill series, and some have never been made.", "series": ["Loss of F from MCp2F2 as a radical, in the gas", "Loss of X from ZrCp2X2 as a radical, in the gas", "Loss of F from ZrF2Z2 as a radical, in the gas", "Loss of F from ZrFₙCp₄₋ₙ as a radical, in the gas"], "method": {"program": "The DFT code, in Gaussian basis sets, with all electrons and scalar relativity (X2C).", "structures": "Shapes, conformers and spins were searched with the learned potential OrbMol-v2. The lowest few of each spin were then relaxed in PBE0-D3(BJ), which also gave the harmonic vibrations. That used x2c-TZVPPall on C and H, and the energies' basis on other atoms.", "energies": "Single points on those structures, each with a search for lower electronic states, in x2c-TZVPPall (quadruple zeta from K on) with added diffuse functions, and with no counterpoise correction. Open shells are unrestricted, and so is a singlet where that lowers it. Each species has the spin that is lowest in ωB97M-V, which is the main method. ωB97M(2) is a double hybrid. Its second-order term can fail badly for a partly filled d shell, above all in the first row.", "CCSD(T)": "On restricted Hartree–Fock orbitals, in x2c-TZVPPall, plus MP2's change on going to x2c-QZVPPall with added diffuse functions. Hf to Hg instead have cc-pwCVTZ-PP and cc-pwCVQZ-PP, with core potentials. The valence is correlated, with any shells just under it, and the rest is frozen. It isn't extrapolated to a complete basis.", "thermal_terms": "An ideal gas at 1 bar, of rigid rotors with PBE0-D3(BJ)'s unscaled harmonic vibrations. The entropy of modes under about 100 cm⁻¹ is damped by Grimme's formula. Only one conformer counts, so entropies and free energies of floppy molecules are rough. All the methods share these terms, and the spin–orbit shift.", "charges_and_bond_orders": "Intrinsic charges and spin populations come from the DFT code's own form of intrinsic atomic orbitals, and bond orders are Wiberg–Mayer indices in similar orbitals.", "spin_orbit_coupling": "Its shift is that of self-consistent two-component PBE0, in a triple-zeta basis with spin–orbit core potentials on heavy atoms. A light degenerate radical has its first-order lowering instead, and a free F, Cl or Br atom has its hydride's shift plus that lowering (an atom's from the DFT code's built-in PBE atom)."}, "check_against_measurements": "This reaction counts as unchecked, as the check had too few cases like it. On 30 measured transition metals' bond enthalpies (nearly all to F, Cl or methyl, and none of them to Zr or Hf), ωB97M-V is off by a mean of 18 kJ/mol (4.8%), and passes the marks that were set beforehand.", "check_of_the_search": "Of 139 random reactions that were searched again, with 2.5 times the effort and other random starts, 0 of 263 species and 2 of 32 saddles came out over 4 kJ/mol lower. The largest fall in a barrier was 41 kJ/mol (13%). The reaction enthalpies moved by a mean of 0.1 kJ/mol (0.04%). That leaves out 1 whose repeat hadn't ended.", "products_less_reactants": {"enthalpy_at_298_K_kJ_per_mol": {"ωB97M-V": 578.2, "PBE0-D3(BJ)": 561.6, "r²SCAN-D4": 580.5, "ωB97M(2)": 576.7, "CCSD(T)": 574.9}, "agreement": "The 5 values agree on its sign. They span 19 kJ/mol, or 3% of ωB97M-V's.", "its_parts_kJ_per_mol": {"ωB97M-V electronic energy": 584.7, "spin–orbit shift": -1.7, "PBE0-D3(BJ) zero-point energy": -8.3, "heating to 298 K": 3.4}, "PBE0-D3(BJ)_entropy_at_298_K_J_per_mol_K": 155, "ωB97M-V_Gibbs_energy_at_1_bar_kJ_per_mol": {"298 K": 532, "500 K": 501, "700 K": 470}, "D3(BJ)_dispersion's_part_of_PBE0's_value_kJ_per_mol": 5.4}, "the_broken_bond_in_PBE0-D3(BJ)": {"ligand": "F", "distances_Å": {"Zr–F": 1.937}, "bond_order": 0.77, "relaxed_force_constant_N_per_m": 317, "ligand's_intrinsic_charge_e": -0.52, "ligand's_Bader_charge_e": -0.73, "electronic_energy_to_part_the_unrelaxed_fragments_kJ_per_mol": 609, "their_relaxation_afterwards_kJ_per_mol": {"the rest": -41, "the ligand": 0}}, "ceilings_on_the_rate": {"method": "A rough ceiling, as no path was searched: the equilibrium constant, times the rate at which the two products would rejoin if every collision of hard spheres 5 Å across did so, and at most kT/h. A barrier to rejoining, a change of spin or the need to line up makes the real rate lower, perhaps by powers of ten. It's the forward rate alone, in the high-pressure limit, so a small molecule at a reactor's pressure can be far slower, and a surface far faster. The rates aren't checked against measurements, and an error of 10 kJ/mol changes one 8-fold at 300 °C. The methods share their entropies, whose error can be tenfold too, and isn't in the spread.", "200 °C": {"log10_of_the_rate_per_s": {"ωB97M-V": -45.8, "PBE0-D3(BJ)": -44.0, "r²SCAN-D4": -46.1, "ωB97M(2)": -45.6, "CCSD(T)": -45.4}, "spread_across_methods_in_powers_of_ten": 2.1, "in_ωB97M-V": {"set_by": "the products' parting", "ΔH_kJ_per_mol": 579, "log10_of_the_prefactor_of_exp(−ΔH/RT)_per_s": 18.1}}, "300 °C": {"log10_of_the_rate_per_s": {"ωB97M-V": -34.7, "PBE0-D3(BJ)": -33.2, "r²SCAN-D4": -34.9, "ωB97M(2)": -34.6, "CCSD(T)": -34.4}, "spread_across_methods_in_powers_of_ten": 1.7, "in_ωB97M-V": {"set_by": "the products' parting", "ΔH_kJ_per_mol": 579, "log10_of_the_prefactor_of_exp(−ΔH/RT)_per_s": 18.0}}, "400 °C": {"log10_of_the_rate_per_s": {"ωB97M-V": -26.9, "PBE0-D3(BJ)": -25.6, "r²SCAN-D4": -27.1, "ωB97M(2)": -26.8, "CCSD(T)": -26.7}, "spread_across_methods_in_powers_of_ten": 1.5, "in_ωB97M-V": {"set_by": "the products' parting", "ΔH_kJ_per_mol": 579, "log10_of_the_prefactor_of_exp(−ΔH/RT)_per_s": 18.0}}}, "species": [{"species": "ZrCp2F2", "name": "bis(cyclopentadienyl)difluorozirconium", "formula": "C10H10F2Zr", "spin": "singlet", "starts_relaxed": {"by the learned potential": 32, "by DFT, until clearly higher": 1}, "in_PBE0-D3(BJ)": {"bonds_to_the_centre": [{"ligand": "Cp", "count": 2, "binds": "by 5 of its 5 possible donor atoms", "distances_Å": {"Zr–C": [2.522, 2.528, 2.536, 2.539, 2.546]}, "sum_of_those_bonds'_orders": 1.17, "ligand's_intrinsic_charge_e": -0.28}, {"ligand": "F", "count": 2, "distances_Å": {"Zr–F": 1.937}, "bond_order": 0.77, "relaxed_force_constant_N_per_m": 317, "ligand's_intrinsic_charge_e": -0.52}], "angles_degrees": {"Cp–Zr–Cp": [129], "Cp–Zr–F": [105, 106], "F–Zr–F": [102]}, "centre's_charge_e": {"intrinsic": 1.61, "Bader": 2.41}, "dipole_moment_D": 3.09, "highest_filled_level_eV": -6.97, "orbital_gap_eV": 6.09, "zero_point_energy_kJ_per_mol": 455.2, "entropy_at_298_K_J_per_mol_K": 456, "strongest_harmonic_infrared_bands_[cm⁻¹,km/mol]": [[352, 68], [582, 91], [596, 111], [822, 339], [1044, 57]], "atoms_Å": "Zr 0.000 0.000 0.000; C -0.640 0.703 -2.362; C 0.727 0.996 -2.220; C 0.858 2.026 -1.262; C -0.428 2.358 -0.803; C -1.360 1.528 -1.475; H -1.060 -0.072 -2.983; H 1.541 0.495 -2.722; H 1.787 2.450 -0.915; H -0.666 3.115 -0.072; H -2.431 1.538 -1.345; C -1.674 0.825 1.704; C -1.813 -0.573 1.679; C -0.621 -1.140 2.182; C 0.247 -0.091 2.532; C -0.389 1.127 2.222; H -2.415 1.543 1.390; H -2.662 -1.122 1.301; H -0.403 -2.195 2.247; H 1.254 -0.200 2.900; H 0.022 2.114 2.370; F 1.900 -0.311 0.213; F -0.598 -1.671 -0.775"}}, {"species": "ZrCp2F", "name": "bis(cyclopentadienyl)fluorozirconium", "formula": "C10H10FZr", "spin": "doublet", "⟨S²⟩_in_ωB97M-V": 0.752, "starts_relaxed": {"by the learned potential": 32, "by DFT, until clearly higher": 1}, "in_PBE0-D3(BJ)": {"bonds_to_the_centre": [{"ligand": "Cp", "count": 1, "binds": "by 5 of its 5 possible donor atoms", "distances_Å": {"Zr–C": [2.481, 2.5, 2.506, 2.507, 2.521]}, "sum_of_those_bonds'_orders": 1.26, "ligand's_intrinsic_charge_e": -0.33}, {"ligand": "Cp", "count": 1, "binds": "by 5 of its 5 possible donor atoms", "distances_Å": {"Zr–C": [2.477, 2.488, 2.513, 2.514, 2.523]}, "sum_of_those_bonds'_orders": 1.26, "ligand's_intrinsic_charge_e": -0.34}, {"ligand": "F", "count": 1, "distances_Å": {"Zr–F": 1.945}, "bond_order": 0.78, "relaxed_force_constant_N_per_m": 312, "ligand's_intrinsic_charge_e": -0.53}], "angles_degrees": {"Cp–Zr–Cp": [134], "Cp–Zr–F": [112, 113]}, "centre's_charge_e": {"intrinsic": 1.2, "Bader": 1.89}, "centre's_intrinsic_spin_population": 0.94, "dipole_moment_D": 2.21, "highest_filled_level_eV": -4.48, "orbital_gap_eV": 3.21, "zero_point_energy_kJ_per_mol": 446.9, "entropy_at_298_K_J_per_mol_K": 452, "strongest_harmonic_infrared_bands_[cm⁻¹,km/mol]": [[353, 27], [580, 103], [796, 155], [814, 94], [1038, 56]], "atoms_Å": "Zr 0.000 0.000 0.000; C -1.292 -2.148 0.058; C -0.529 -2.166 -1.130; C -0.993 -1.129 -1.973; C -2.076 -0.499 -1.312; C -2.257 -1.122 -0.067; H -1.183 -2.818 0.897; H 0.280 -2.845 -1.352; H -0.633 -0.904 -2.965; H -2.632 0.351 -1.677; H -2.981 -0.841 0.682; C 2.356 0.863 -0.141; C 2.408 -0.478 -0.581; C 2.085 -1.306 0.512; C 1.805 -0.481 1.628; C 1.991 0.863 1.217; H 2.546 1.736 -0.748; H 2.660 -0.808 -1.578; H 2.041 -2.384 0.500; H 1.559 -0.817 2.623; H 1.829 1.739 1.827; F -0.808 1.725 0.395"}}, {"species": "F", "name": "fluorine atom", "formula": "F", "smiles": "[F]", "spin": "doublet", "⟨S²⟩_in_ωB97M-V": 0.752}], "run_times": ["search over shapes, conformers and spins, with the learned potential OrbMol-v2, 2 runs (22 to 23 atoms): 105 to 107 s each on 4 vCPUs (AMD EPYC).", "PBE0-D3(BJ) relaxations and vibrations, in the DFT code, 2 runs (22 to 23 atoms): 218 to 499 s each on 16 vCPUs (AMD EPYC).", "single points in four functionals, with PBE0's charges and bond orders, in the DFT code, 2 runs (22 to 23 atoms): 154 to 225 s each on 16 vCPUs (AMD EPYC).", "PBE0-D3(BJ) relaxations and vibrations, in the DFT code (1 atoms): 4 s on 4 vCPUs (AMD EPYC).", "single points in four functionals, with PBE0's charges and bond orders, in the DFT code (1 atoms): 3 s on 4 vCPUs (AMD EPYC).", "PBE0 single points without and with spin–orbit coupling, in the DFT code, 2 runs (22 to 23 atoms): 25 to 205 s each on 8 vCPUs (AMD EPYC).", "CCSD(T) in a triple-zeta basis, and MP2 in a quadruple-zeta one, in the DFT code, 2 runs (22 to 23 atoms): 37 to 127 s each on one H200.", "PBE0 single points without and with spin–orbit coupling, in the DFT code (2 atoms): 3 s on 4 vCPUs (AMD EPYC).", "CCSD(T) in a triple-zeta basis, and MP2 in a quadruple-zeta one, in the DFT code (1 atoms): 4 s on 4 vCPUs (AMD EPYC).", "PBE0-D3(BJ) single points of the two unrelaxed fragments, in the DFT code (22 atoms): 46 s on 8 vCPUs (AMD EPYC)."]}